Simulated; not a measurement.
{"formula": "Sr2Ca2Sb2O", "space_group": "I4/mmm", "property": "effective masses", "method": {"name": "r²SCAN+rVV10 without spin–orbit coupling or phonons, as the bare bands' conductivity masses, averaged over each edge's carriers at 300 K", "program": "The DFT code and BoltzTraP2 26.3.1", "known_error": "In our tests against HSE06 with spin–orbit coupling, r²SCAN's mean masses were 8% off for the electrons of 12 semiconductors and 13% off for the holes of nine, which were mostly too light."}, "notes": ["A carrier's mass is the harmonic mean over directions.", "The distance to the next band is the least at one k-point, among the states within 0.1 eV of the edge.", "Spin–orbit coupling on its heavy atoms can change the masses markedly.", "Coordinates of k are in the reciprocal axes of the conventional cell.", "The remaining notes are on the crystal's structure and ground state.", "Without spin–orbit coupling, a narrow gap in r²SCAN+rVV10 of a compound of Sb, Te, Hg or Tl can be too wide as well as too narrow.", "With spin–orbit coupling a gap in r²SCAN+rVV10 is usually too narrow, so it needn't be nearer the real one than the gap without."], "values": {"electron_mass_mₑ": 0.23, "electron_masses_by_direction_mₑ": {"in the ab plane": 0.17, "along c": 1.0}, "electron_density_of_states_mass_mₑ": 0.29, "effective_density_of_conduction_states_at_300_K_per_cm3": 4e+18, "conduction_bottom_at": "zone-boundary point k = (0, 0, 1)", "distance_to_the_next_conduction_band_eV": 0.88, "hole_mass_mₑ": 0.39, "hole_masses_by_direction_mₑ": {"in the ab plane": 0.27, "along c": 3.0}, "hole_density_of_states_mass_mₑ": 1.0, "effective_density_of_valence_states_at_300_K_per_cm3": 2.5e+19, "valence_top_at": "Γ", "distance_to_the_next_valence_band_eV": 0.0}, "structure": {"cell": {"a": 4.767, "c": 16.871}, "sites": [["Sr", "4e", 0, 0, 0.1654], ["Ca", "4c", 0, 0.5, 0], ["Sb", "4e", 0, 0, 0.3664], ["O", "2a", 0, 0, 0]], "relaxed_in": "r²SCAN+rVV10", "starting_structure": "a calculated one, made by putting other elements into a structure from the Materials Project or the Crystallography Open Database and relaxing it with the learned potential PET-OMat"}, "ground_state": {"method": "r²SCAN+rVV10", "program": "dft", "energy_above_hull_meV_per_atom": 0, "magnetic_order": "none"}, "notes_on_the_results": {"notes": ["Two bands meet at the valence top."]}, "run_times": {"this_property": ["r²SCAN+rVV10 single point with band energies, 2 runs (7 atoms, 75 k-points): 10 s (bands at 38 k-points) and 14 s (bands at 72 k-points) on 4 vCPUs (AMD EPYC).", "r²SCAN+rVV10 single point with band energies, 4 runs (7 atoms, 75 k-points): from 8 s (bands at 320 k-points) to 11 s (bands at 141 k-points) on 16 vCPUs (AMD EPYC), summing to 37 s.", "BoltzTraP2, band interpolation and Boltzmann transport (7 atoms, 4 bands, 470 irreducible k-points): 17 s on 4 vCPUs (AMD EPYC).", "Together these used 13 vCPU-minutes."]}}